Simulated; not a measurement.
{"formula": "Np2PuS6", "space_group": "Immm", "property": "refractive index and optical absorption", "method": {"name": "r²SCAN by independent particles, moved to HSE06's gap, without excitons, local fields, phonons or spin–orbit coupling", "program": "dft", "known_error": "In our test on PbTe, whose gap spin–orbit coupling nearly closes, this method falsely made it a solar cell of 28% efficiency."}, "notes": ["Spin–orbit coupling, which is left out, splits a partly filled f shell, and may change the gap and this spectrum markedly.", "The onsets share the error of HSE06's gap. We have no test on such magnets, and in our tests on four magnetic dioxides of actinides HSE06 missed the measured gap by 0.3 eV on average.", "Coordinates of k are in the reciprocal axes of the conventional cell.", "The remaining notes are on the crystal's structure and ground state.", "A partly filled 5f shell has several states in r²SCAN, and a calculation can end in one that is up to 0.1 eV per atom above the lowest, with another gap and another ranking of the magnetic orders.", "The ground state's moments on neptunium and plutonium are the spins alone, without the orbital moments that spin–orbit coupling brings. The real moments on neptunium and plutonium, and their order, may be quite different, or they may vanish.", "r²SCAN puts the filled 5f levels of neptunium and plutonium too high and the empty ones too low, so the real gap may be much wider than r²SCAN's.", "The ground state's two gaps alone don't show whether spin–orbit coupling has inverted the bands.", "With spin–orbit coupling a gap in r²SCAN is usually too narrow, unless the bands are inverted, so it needn't be nearer the real one than the gap without.", "r²SCAN can choose the wrong magnetic order, or give one to a crystal that really has none."], "caution": "Some of these results are doubtful; see the notes after them.", "values": {"refractive_index_at_long_wavelengths": 3.03, "electronic_permittivity": 9.17, "refractive_index_at_589_nm": 3.54, "refractive_index_at_589_nm_by_polarisation": {"along a": 3.37, "along b": 3.68, "along c": 3.58}, "birefringence_at_long_wavelengths": 0.023, "birefringence_at_589_nm": 0.308, "abbe_number": null, "onset_of_direct_absorption_at_1_per_μm_eV": 1.41, "onset_above_band_gap_eV": 0.31, "onset_of_direct_absorption_at_10_per_μm_eV": 1.86, "direct_absorption_at_589_nm_per_μm": 13, "efficiency_of_an_ideal_solar_cell_0.5_μm_thick_by_direct_absorption_percent": 23.2}, "structure": {"cell": {"a": 4.545, "b": 6.535, "c": 13.806}, "sites": [["Np", "4i", 0, 0, 0.3334], ["Pu", "2a", 0, 0, 0], ["S", "4h", 0, 0.2454, 0.5], ["S", "8l", 0, 0.2486, 0.1664]], "relaxed_in": "r²SCAN", "starting_structure": "a calculated one from the Alexandria database"}, "ground_state": {"method": "r²SCAN", "program": "dft", "energy_above_hull_meV_per_atom": 26, "magnetic_order": "ferromagnetic"}, "notes_on_the_results": {"notes": ["Spin–orbit coupling takes much of r²SCAN's gap, so this spectrum, which lacks it, may be far from the real one.", "Every transition is moved up by 0.93 eV, which makes the least direct gap 1.36 eV, as in HSE06. The band gap in HSE06 is 1.10 eV, and without phonons nothing is absorbed between the two.", "The transition across r²SCAN's least direct gap, at a point near k = (0, 0, 0.53), is forbidden or nearly so: its Kane energy 2|p|²/m is under 0.01 eV. The first transition at that point whose mean Kane energy is 1 eV or more lies 2.39 eV higher.", "Some polarisation reaches 1 per μm at 1.38 eV, and at 1.62 eV all of them do, a spread of 0.24 eV. By axis, it is first reached at 1.58 eV along a, 1.38 eV along b and 1.62 eV along c.", "Up to 8 eV, the mean ε₂, smoothed by 0.1 eV, has peaks of 6.4 at 2.4 eV and 11 at 4.7 eV.", "Light of 589 nm lies above the direct gap, so the index there is the real part of a complex one, which we haven't tested and which can change fast with the wavelength. The mean index doesn't rise from 656 nm to 486, where it is 3.65 and 3.13, so it has no Abbe number.", "Sunlight (AM1.5G) offers 44.2 mA/cm² above the band gap of 1.10 eV, of which a film 500 nm thick on a mirror, with no reflection at its front, absorbs 31.5 by direct transitions. With only the radiative loss of a perfect absorber with that gap, a film's efficiency would be 23.2%. That is as uncertain as the absorption near the edge.", "The shift exceeds the gap that it corrects, so the strength of the absorption near the edge is uncertain. Where that absorption is strong, the index is uncertain too, even at long wavelengths. In a magnet one shift for all transitions is crude, and those within an ion's own shell, which colour many such crystals, are missing. With Np and Pu, spin–orbit coupling could lower the edge by anything from almost nothing to about 1.2 eV, and no value from this spectrum is corrected for that. If p, d or f levels of Np and Pu form a band edge, spin–orbit coupling mixes them, which can brighten a weak or forbidden transition, though not one that parity forbids, and can shrink the spread between polarisations. r²SCAN misplaces the f levels of Np and Pu, so the transitions from or to them are unreliable.", "The remaining notes are on the crystal's structure and ground state.", "The gap depends on the magnetic order: on the k-points of the final runs in r²SCAN, an order with opposed spins at +1.3 meV per Np or Pu atom has a gap about 0.6 eV wider than the given order's."]}, "run_times": {"this_property": ["HSE06 single point with band energies, 2 runs (9 atoms, 48 k-points, bands at 5 k-points, spin-polarised): 2.6 to 12 min each on 16 vCPUs.", "PBEsol+U single point, 2 runs (9 atoms, 16 k-points, spin-polarised): 14 to 29 s each on 4 vCPUs (Intel Xeon).", "PBEsol+U search for the lowest filling of the orbitals (9 atoms, 16 k-points, spin-polarised, light settings): 2.0 min on 4 vCPUs (Intel Xeon).", "r²SCAN single point with independent-particle optics, 2 runs (9 atoms, 288 k-points, spin-polarised): 23 s (1 k-point for the optics, 48 empty bands) and 7.3 min (75 empty bands, k·p interpolation between the k-points) on 16 vCPUs.", "Together these used 6.0 vCPU-hours."]}}